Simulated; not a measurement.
{"formula": "CuMoO4", "space_group": "P-1", "property": "surface energy and band edges", "of": {"face": "(1 1 1)", "termination": "2 O, with O at 0.55 Å beneath it as cut"}, "method": {"name": "r²SCAN on a slab, with HSE06 for the band edges that are marked so", "program": "dft", "known_error": "Magnets with a gap are untested, and on ten faces of other crystals ionisation energies were on average 0.8 eV too low in r²SCAN and 0.4 eV off in HSE06, and up to 1.7 and 1.1 too low."}, "notes": ["The slab was started in the crystal's magnetic order, and no other was tried at the face.", "The moments are sizes, for each element's outermost atoms, however deep those lie. Each is within a sphere whose radius is about 0.4 of its atom's shortest bond, so a change in that bond at the face changes the value by that alone.", "The cut breaks 9.5 Cu–O (2.45 Å) and 4.7 Mo–O (2.05 Å) bonds per nm², for the two new faces together.", "The slab's atoms weren't shaken in DFT, so any distortion that orders the orbitals at the face may have been missed. In our tests with a U on six faces whose ions have a choice of orbitals, shaking lowered two surface energies, by 12 and 23%.", "The slab is bare and stoichiometric. A learned potential (PET-OMat) chose its cut and starting positions, from which r²SCAN relaxed it, with its middle held. A reconstruction may have been missed.", "The remaining notes are on the crystal's structure and ground state.", "A non-collinear magnetic order, of which none was calculated, may be lower.", "r²SCAN can choose the wrong magnetic order, or give one to a crystal that really has none."], "caution": "The crystal's structure or ground state is in some doubt; see the notes after the results.", "values": {"surface_energy_J_per_m2": 0.4, "ionisation_energy_eV": 6.88, "electron_affinity_eV": 5.64, "ionisation_energy_hse06_eV": 8.01, "electron_affinity_hse06_eV": 4.64, "gap_at_face_eV": 1.24, "tensile_surface_stress_averaged_over_directions_N_per_m": 1.1, "outer_atoms_move_out_from_slab_middle_A": {"O": -0.11}, "moment_within_spheres_of_topmost_atoms_μB": {"Cu": 0.65}, "their_moment_within_spheres_in_the_crystal_μB": {"Cu": 0.65}}, "structure": {"cell": {"a": 4.743, "b": 4.86, "c": 5.881, "alpha": 88.53, "beta": 80.57, "gamma": 86.95}, "sites": [["Cu", "2i", 0.011, 0.2476, 0.3465], ["Mo", "2i", 0.464, 0.2565, 0.8247], ["O", "2i", 0.2337, 0.9027, 0.3795], ["O", "2i", 0.2482, 0.4317, 0.6466], ["O", "2i", 0.2807, 0.9543, 0.9085], ["O", "2i", 0.2885, 0.4261, 0.1225]], "relaxed_in": "r²SCAN", "starting_structure": "a measured one from the Crystallography Open Database", "slab": {"atoms": 144, "thickness_A": 18.9, "surface_cell": {"a": 6.61, "b": 12.87, "gamma": 95.9}}}, "ground_state": {"method": "r²SCAN", "program": "dft", "energy_above_hull_meV_per_atom": 0, "magnetic_order": "antiferromagnetic"}, "notes_on_the_results": {"notes": ["The remaining notes are on the crystal's structure and ground state.", "Without a U, the gap in r²SCAN of a compound with moments on an open d shell can be several times too narrow."]}, "run_times": {"this_property": ["The learned potential PET-OMat, first guess at the structure, which DFT may not use (24 atoms): 14 s on 4 vCPUs (Intel Xeon).", "The learned potential PET-OMat, screening and relaxations of candidate slabs, 4 runs: from 89 s (at most 96 atoms, 1 face) to 7.5 min (at most 96 atoms, 12 faces) on 16 vCPUs, summing to 16 min.", "r²SCAN relaxation in a fixed cell, 6 runs (spin-polarised, cell with vacuum): from 5.9 min (48 atoms, 9 k-points, 6 steps) to 27 min (120 atoms, 9 k-points, 4 steps) on 16 vCPUs, summing to 1.7 h.", "r²SCAN single point, 12 runs (spin-polarised): from 26 s (24 atoms, 60 k-points) to 36 min (144 atoms, 8 k-points, cell with vacuum) on 16 vCPUs, summing to 93 min.", "r²SCAN single point with band energies, 4 runs (spin-polarised): from 23 s (24 atoms, 36 k-points, bands at 1 k-point) to 68 min (120 atoms, 16 k-points, bands at 20 k-points, cell with vacuum) on 16 vCPUs (AMD EPYC), summing to 2.1 h.", "HSE06 single point with band energies (24 atoms, 36 k-points, bands at 2 k-points, spin-polarised): 7.0 min on 16 vCPUs (Intel Xeon).", "HSE06 single point (48 atoms, 4 k-points, spin-polarised, cell with vacuum): 19 min on 16 vCPUs (AMD EPYC).", "HSE06 single point, 2 runs (spin-polarised, cell with vacuum): 28 min (96 atoms, 2 k-points) and 96 min (72 atoms, 4 k-points) on 32 vCPUs.", "Together these used 165 vCPU-hours.", "These runs were for 3 cuts of its faces together."]}}